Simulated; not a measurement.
{"material": "amorphous Si₃₈Al₃₇P₂₅ oxide", "family": "silicate glasses and oxynitrides", "design": {"base": "Si", "second": "P", "second_percent": 25, "third": "Al", "third_percent": 37, "fourth": null, "fourth_percent": 0, "nitrogen": 0}, "nominal_atomic_percent": {"Al": 12.59, "O": 65.99, "P": 8.5, "Si": 12.93}, "method": "One cell of this glass, which learned potentials quenched from the melt and DFT then relaxed. One cell's values scatter about the glass's. Springs kept the hot anions from pairing. So fast a quench leaves more disorder than a real glass has, and the composition may really crystallise or unmix. VASP then calculated the cells in r²SCAN+rVV10 at one k-point, without spin. A cell counts as relaxed if no force is over 0.15 eV/Å. A learned potential proposes how the ions follow a strain or a field, and directions in which it slides are pinned. That can leave one cell's modulus a fifth too high. The moduli are Voigt's averages, an upper bound. Neighbours are counted within 1.32 times the cation's usual distance to its three nearest anions, and their means are over the cations. The mean bond length averages each kind of bond's median. The formation energy is from the elements' crystals and molecules, whose runs had their own cutoff and k-meshes, with no correction. The electrons' responses are plain r²SCAN's. The spectrum is of independent electrons on a finer mesh, with the empty bands raised by HSE06's shift. Tauc's line is fitted where α is 30,000 to 200,000 per cm, and no gap is given where it ends well below the cells' lowest transitions. The index is at 633 nm, from ε∞ in a finite field, with that spectrum's dispersion.", "check_against_measurements": {"summary": "Against measurements on dense films and bulk glasses of oxides and oxynitrides, this method's mean error, and its root-mean-square error in a change, were: density 1% low and 5% (45 cases); Young's modulus 18% low and 21% (29 cases); index 1% high and 3% (34 cases); dielectric constant κ 3% low and 37% (76 cases); Tauc gap 13% low and 23% (31 cases, and 1 with no value). Over amorphous materials of all sorts, they were 1% high and 2% for 50 bond lengths, and 1% high and 13% for 53 coordination numbers. No formation energy or thermal conductivity was compared.", "properties": {"density": {"bar": "met", "least_change_taken_as_resolved": "12%"}, "Young's modulus": {"bar": "missed, with an error in a change of 21% (23% among films), against a bar of 11% and 64% for predicting no change", "least_change_taken_as_resolved": "26%"}, "refractive index": {"bar": "missed, with an error in a change of 4.1% among films, against a bar of 3.5% and 19% for predicting no change", "least_change_taken_as_resolved": "7%"}, "dielectric constant κ": {"bar": "missed, with an error in a change of 37% (45% among films), against a bar of 15% and 90% for predicting no change", "least_change_taken_as_resolved": "57%"}, "Tauc gap": {"bar": "missed, with an error in a change of 23%, against a bar of 9% and 39% for predicting no change", "least_change_taken_as_resolved": "26%"}, "mean bond length": {"bar": "missed, with an error in a change of 2.7% among films, against a bar of 2% and 22% for predicting no change", "least_change_taken_as_resolved": "4%"}, "mean coordination number": {"bar": "missed, with an error in a change of 13% (15% among films), against a bar of 10% and 69% for predicting no change", "least_change_taken_as_resolved": "17%"}}}, "atoms_in_the_cell": {"Al": 13, "O": 68, "P": 9, "Si": 13}, "density_g_per_cm3": 2.657, "youngs_modulus_gpa": 81.591, "mean_coordination": 4.171, "mean_bond_length_angstrom": 1.666, "formation_energy_ev_per_atom": -2.867, "bulk_modulus_gpa": 40.76, "shear_modulus_gpa": 34.976, "failures": [], "structure_from_the_learned_potential": {"cubic_cell_side_angstrom": 10.969, "positions_angstrom": {"Al": [[7.739, 0.787, 1.608], [4.435, 10.041, 10.223], [2.322, 5.671, 8.156], [6.313, 7.969, 4.598], [3.32, 3.677, 2.702], [7.698, 6.823, 9.307], [3.199, 4.529, 5.494], [8.783, 0.847, 7.166], [0.437, 1.668, 0.067], [5.78, 2.213, 10.772], [9.298, 5.47, 3.912], [6.793, 4.175, 8.608], [10.46, 0.73, 3.038]], "O": [[0.998, 8.405, 5.131], [10.048, 7.075, 3.869], [3.677, 5.805, 10.286], [6.031, 1.362, 1.498], [8.432, 5.799, 2.288], [8.116, 4.002, 9.734], [10.813, 0.42, 9.939], [10.093, 4.262, 7.048], [2.801, 9.632, 3.841], [9.095, 10.942, 0.916], [7.121, 8.274, 8.548], [3.625, 2.181, 1.908], [10.008, 2.784, 10.712], [6.179, 10.231, 9.726], [8.831, 5.925, 5.637], [5.281, 1.776, 6.274], [4.236, 5.2, 2.483], [4.723, 0.855, 3.824], [6.236, 5.717, 9.389], [1.836, 4.399, 1.794], [1.857, 10.796, 6.064], [0.415, 1.208, 1.714], [3.988, 3.931, 6.995], [5.402, 3.886, 0.095], [10.72, 4.581, 3.269], [0.989, 2.396, 6.709], [8.714, 1.64, 3.031], [3.377, 8.542, 6.224], [0.217, 1.208, 4.516], [8.834, 6.16, 8.145], [1.288, 4.32, 8.707], [4.258, 3.393, 4.393], [8.683, 9.78, 9.637], [3.742, 6.223, 5.165], [10.438, 6.754, 1.113], [3.887, 6.484, 7.608], [6.638, 2.48, 4.056], [4.243, 10.354, 1.755], [10.755, 9.02, 10.968], [7.328, 10.316, 2.634], [4.188, 8.327, 10.294], [4.498, 1.035, 10.466], [8.25, 6.882, 10.956], [7.56, 4.336, 7.061], [1.69, 5.034, 6.461], [2.856, 10.481, 9.608], [6.066, 6.66, 3.416], [0.693, 8.632, 2.47], [8.769, 1.929, 8.58], [8.369, 1.629, 5.598], [9.695, 10.089, 3.457], [1.978, 7.526, 0.548], [10.359, 0.285, 6.881], [7.537, 10.606, 7.613], [5.725, 2.799, 8.697], [7.619, 1.883, 10.819], [1.981, 2.045, 10.37], [2.089, 4.096, 4.086], [8.649, 3.807, 4.322], [5.304, 9.206, 4.026], [4.077, 7.732, 2.307], [8.587, 8.326, 1.923], [5.694, 6.403, 0.948], [1.907, 7.132, 9.003], [5.658, 7.49, 6.153], [7.916, 8.598, 4.367], [3.42, 1.636, 8.164], [1.515, 6.392, 3.381]], "P": [[4.161, 7.176, 6.298], [8.734, 2.62, 9.943], [8.403, 9.37, 3.149], [5.004, 6.477, 2.353], [7.35, 9.748, 8.865], [8.909, 6.879, 1.356], [1.192, 4.903, 3.07], [8.155, 2.408, 4.314], [8.845, 5.197, 6.947]], "Si": [[0.516, 7.676, 3.776], [5.189, 2.112, 4.71], [2.931, 7.325, 10.22], [0.594, 0.916, 6.038], [2.252, 9.408, 5.355], [4.589, 0.955, 2.202], [4.562, 2.539, 7.531], [5.191, 5.414, 10.687], [0.746, 3.894, 7.262], [3.01, 1.109, 9.646], [4.115, 9.249, 3.004], [0.542, 8.036, 0.983], [9.886, 10.332, 10.632]]}}, "structure_relaxed_by_dft": {"cubic_cell_side_angstrom": 10.918, "positions_angstrom": {"Al": [[7.731, 0.799, 1.579], [4.428, 10.0, 10.425], [2.265, 5.674, 8.135], [6.329, 7.883, 4.598], [3.289, 3.634, 2.688], [7.615, 6.832, 9.226], [3.174, 4.462, 5.484], [8.726, 0.86, 7.159], [0.466, 1.734, 0.079], [5.792, 2.207, 10.69], [9.214, 5.442, 3.847], [6.735, 4.152, 8.557], [10.425, 0.732, 3.015]], "O": [[1.0, 8.37, 5.097], [9.991, 7.032, 3.84], [3.636, 5.768, 10.223], [6.034, 1.38, 1.482], [8.386, 5.762, 2.215], [8.073, 4.023, 9.678], [10.798, 0.488, 9.886], [10.005, 4.315, 6.915], [2.817, 9.6, 3.799], [9.088, 10.903, 0.903], [7.033, 8.309, 8.535], [3.579, 2.134, 1.901], [9.989, 2.846, 10.671], [6.19, 10.213, 9.867], [8.64, 5.926, 5.537], [5.25, 1.681, 6.244], [4.247, 5.124, 2.479], [4.726, 0.786, 3.765], [6.18, 5.703, 9.312], [1.827, 4.373, 1.771], [1.868, 10.75, 6.04], [0.446, 1.246, 1.715], [3.949, 3.83, 6.977], [5.393, 3.869, 0.075], [10.654, 4.562, 3.226], [0.937, 2.39, 6.704], [8.676, 1.626, 3.021], [3.383, 8.466, 6.163], [0.208, 1.191, 4.508], [8.715, 6.17, 8.036], [1.183, 4.355, 8.677], [4.201, 3.308, 4.383], [8.677, 9.762, 9.566], [3.748, 6.144, 5.133], [10.392, 6.735, 1.074], [3.855, 6.415, 7.571], [6.597, 2.455, 4.046], [4.293, 10.253, 1.672], [10.741, 8.998, 10.873], [7.292, 10.271, 2.587], [4.223, 8.274, 10.289], [4.486, 1.052, 10.481], [8.21, 6.886, 10.855], [7.478, 4.298, 7.0], [1.679, 5.012, 6.433], [2.818, 10.408, 9.799], [6.072, 6.586, 3.406], [0.678, 8.613, 2.448], [8.789, 1.981, 8.534], [8.33, 1.623, 5.583], [9.654, 10.049, 3.417], [1.994, 7.491, 0.564], [10.292, 0.247, 6.87], [7.415, 10.662, 7.669], [5.714, 2.732, 8.667], [7.629, 1.898, 10.766], [2.003, 2.117, 10.318], [2.059, 4.072, 4.066], [8.601, 3.783, 4.288], [5.319, 9.12, 4.005], [4.065, 7.646, 2.319], [8.547, 8.287, 1.895], [5.676, 6.36, 0.942], [1.901, 7.162, 8.954], [5.652, 7.404, 6.139], [7.899, 8.565, 4.334], [3.426, 1.499, 8.154], [1.507, 6.361, 3.351]], "P": [[4.154, 7.1, 6.263], [8.725, 2.662, 9.896], [8.365, 9.332, 3.112], [5.005, 6.402, 2.351], [7.289, 9.764, 8.903], [8.865, 6.856, 1.301], [1.177, 4.876, 3.043], [8.112, 2.389, 4.297], [8.725, 5.203, 6.847]], "Si": [[0.505, 7.643, 3.746], [5.154, 2.039, 4.684], [2.935, 7.317, 10.171], [0.577, 0.897, 6.033], [2.262, 9.362, 5.32], [4.591, 0.941, 2.145], [4.535, 2.438, 7.51], [5.155, 5.393, 10.617], [0.686, 3.901, 7.219], [2.995, 1.081, 9.672], [4.133, 9.172, 2.982], [0.554, 8.014, 0.956], [9.882, 10.32, 10.554]]}}, "run_times": ["melt and quench on the learned potential PET-MAD-S 1.6 (with VASP's single points, to correct its pressure), 6 runs (97 to 103 atoms): 3,075 to 7,934 s each on 4 vCPUs (AMD EPYC, Intel Xeon).", "r²SCAN+rVV10 relaxation in VASP, 6 runs (97 to 103 atoms): 216 to 667 s each on 16 vCPUs (AMD EPYC, Intel Xeon).", "r²SCAN response to a field in VASP, 4 runs (97 to 103 atoms): 1,053 to 1,901 s each on 16 vCPUs (AMD EPYC, Intel Xeon).", "r²SCAN response to a field in VASP (again, by damped steps, as the Born charges had missed their sum rule), 2 runs (97 to 103 atoms): 2,292 to 2,867 s each on 16 vCPUs (AMD EPYC).", "r²SCAN+rVV10 force constants in VASP, 4 runs (97 to 103 atoms): 536 to 964 s each on 16 vCPUs (AMD EPYC, Intel Xeon).", "r²SCAN+rVV10 elastic constants in VASP, 6 runs (97 to 103 atoms): 563 to 1,062 s each on 16 vCPUs (AMD EPYC, Intel Xeon).", "HSE06 levels in VASP, 4 runs (97 to 103 atoms): 108 to 225 s each on 16 vCPUs (AMD EPYC, Intel Xeon).", "r²SCAN optical spectrum in VASP, 4 runs (97 to 103 atoms): 337 to 659 s each on 16 vCPUs (AMD EPYC)."]}